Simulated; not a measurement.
{"formula": "HgTe", "space_group": "P6_3mc", "property": "optical response and colour of a metal", "method": {"name": "r²SCAN+rVV10", "program": "dft", "known_error": "In our tests on 21 metals, its reflectance near 633 nm missed the measured one by 4 percentage points in the median, but by 19 to 28 in copper, TiN and AuAl₂, and in an earlier test by 38 in VN."}, "notes": ["The spectrum is that of independent particles, without local fields or spin–orbit coupling. The free electrons' damping isn't calculated, but taken as 0.1 eV. The transitions between bands are smeared by 0.1 eV, and their lifetimes, which would smooth peaks and dips, are left out.", "A reflectance is a flat surface's at normal incidence, and the colour is that of its mirror reflection in daylight. They and ε are means over polarisations. The film is free-standing and has that mean ε, and the sunlight is AM1.5G. The sphere is far smaller than the wavelength, and a value for a range is a mean over photon energy."], "caution": "Some of these results are doubtful; see the notes after them.", "structure": {"cell": {"a": 4.606, "c": 7.571}, "sites": [["Hg", "2b", "1/3", "2/3", 0], ["Te", "2b", "1/3", "2/3", 0.3741]], "relaxed_in": "r²SCAN+rVV10", "starting_structure": "a calculated one from the Alexandria database"}, "values": {"unscreened_plasma_energy_of_free_electrons_eV": null, "polarisation_of_plasmon_and_onset": "none, as they are those of the mean ε", "lowest_plasmon_eV": null, "interband_onset_eV": null, "reflectance_percent": {"450 nm": 41, "550 nm": 35, "633 nm": 35, "650 nm": 35}, "permittivity_at_633_nm": {"ε1": 12, "ε2": 6.9}, "interband_ε2": {"0.5 eV": 3.7, "0.75 eV": 3.6, "1 eV": 3.5, "1.25 eV": 3.6, "1.5 eV": 3.9, "2 eV": 6.9, "3 eV": 13, "5 eV": 4.2}, "colour_CIELAB": {"L*": 66, "a*": 2, "b*": -6, "C*": 6}, "sunlight_absorbed_by_an_opaque_piece_percent": 66, "daylight_through_a_10_nm_film_percent": 44, "width_of_hyperbolic_range_eV": 0.0, "absorption_of_a_small_sphere_in_water_um2_per_um3": {"400 to 700 nm": 8.3, "700 to 1350 nm": 2.2}, "mean_interband_ε2_from_800_to_2500_nm": 3.6}, "ground_state": {"method": "r²SCAN+rVV10", "program": "dft", "energy_above_hull_meV_per_atom": 8, "magnetic_order": "none"}, "notes_on_the_results": {"notes": ["In this method it is a semimetal, whose few free carriers depend on how the Fermi level is smeared. Their plasma energy comes out about 0.2 eV (0.2 across c and 0.1 along c), which is too rough to count as a value, and the plasmon gets none either.", "Up to 8 eV, the mean ε₂ of the transitions between bands has local peaks of 13 at 3.2 eV and 12 at 5.5 eV. It is already over 1 at 0.3 eV, the lowest energy that is looked at, so no onset is given.", "At 633 nm, depending on the polarisation, it reflects 35% across c and 33% along c, a contrast of 2 points.", "Between 0.5 and 5 eV, a small sphere of it in water absorbs with its most prominent peak at 4.28 eV, where its cross-section for each volume is 60 μm² per μm³ and ε is −0.07 + 3.8i for the polarisation that absorbs most. The sphere's plasmon needs ε₁ near −3.5 and a small ε₂.", "From 3.55 eV to 4.14 eV, ε₁ is negative for one polarisation and positive for another, and that is the widest of several such stretches. But to count as hyperbolic it has to be larger in size than ε₂ in both, and no such range is 0.05 eV wide. Within that stretch it comes nearest at 3.71 eV, where ε is 2.6 + 10i across c and −3.3 + 12i along c.", "The remaining notes are on the crystal's structure and ground state.", "The crystal lies 8 meV per atom above another structure of this formula, a measured one (COD 1537778) in space group F-43m.", "The ground state's bands, in r²SCAN+rVV10, touch or overlap only slightly, and that functional can close a real gap."]}, "run_times": {"this_property": ["r²SCAN+rVV10 single point with independent-particle optics (4 atoms, 600 k-points, 75 bands, k·p interpolation between the k-points): 54 s on 4 vCPUs (AMD EPYC)."]}}